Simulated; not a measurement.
{"formula": "LaHfRh2", "space_group": "Cmcm", "property": "optical response and colour of a metal", "method": {"name": "r²SCAN", "program": "dft", "known_error": "In our tests on 21 metals, its reflectance near 633 nm missed the measured one by 4 percentage points in the median, but by 19 to 28 in copper, TiN and AuAl₂, and in an earlier test by 38 in VN."}, "notes": ["The spectrum is that of independent particles, without local fields or spin–orbit coupling. The free electrons' damping isn't calculated, but taken as 0.1 eV. The transitions between bands are smeared by 0.1 eV, and their lifetimes, which would smooth peaks and dips, are left out.", "A reflectance is a flat surface's at normal incidence, and the colour is that of its mirror reflection in daylight. They and ε are means over polarisations. The film is free-standing and has that mean ε, and the sunlight is AM1.5G. The sphere is far smaller than the wavelength, and a value for a range is a mean over photon energy. The dip is the lowest clear local minimum from 390 to 750 nm, and its place is only rough.", "r²SCAN misplaces the f levels of La, so the transitions from or to them are unreliable.", "The lowest plasmon is taken as the first energy at which ε₁ rises through zero with an ε₂ under 2, or under 5 if that zero is sharp. The strongest peak of energy loss can lie far higher. Over 8 eV ε₁ often grazes zero, so the plasmon can be many eV wide, and another zero could have counted. Its energy hasn't been tested against measurement."], "structure": {"cell": {"a": 3.506, "b": 20.833, "c": 4.508}, "sites": [["La", "4c", 0, 0.1841, 0.25], ["Hf", "4c", 0, 0.9457, 0.25], ["Rh", "4c", 0, 0.3476, 0.25], ["Rh", "4c", 0, 0.5486, 0.25]], "relaxed_in": "r²SCAN", "starting_structure": "a guess, made by putting other elements into another crystal's structure, and relaxing or resizing it with learned potentials"}, "values": {"unscreened_plasma_energy_of_free_electrons_eV": 4.04, "least_unscreened_plasma_energy_over_polarisations_eV": 2.24, "polarisation_of_plasmon_and_onset": "along a", "lowest_plasmon_eV": 12.0, "interband_onset_eV": null, "reflectance_percent": {"450 nm": 43, "550 nm": 48, "633 nm": 53, "650 nm": 53}, "permittivity_at_633_nm": {"ε1": -0.82, "ε2": 18}, "dip_in_reflectance": {"wavelength_nm": 470, "reflectance_percent": 43}, "interband_ε2": {"0.5 eV": 59, "0.75 eV": 44, "1 eV": 35, "1.25 eV": 26, "1.5 eV": 23, "2 eV": 17, "3 eV": 14, "5 eV": 11}, "plasmonic_quality_−ε1/ε2_at_633_nm": 0.05, "colour_CIELAB": {"L*": 75, "a*": 3, "b*": 5, "C*": 6}, "sunlight_absorbed_by_an_opaque_piece_percent": 44, "daylight_through_a_10_nm_film_percent": 29, "width_of_hyperbolic_range_eV": 0.0, "absorption_of_a_small_sphere_in_water_um2_per_um3": {"400 to 700 nm": 15, "700 to 1350 nm": 5.6}, "mean_interband_ε2_from_800_to_2500_nm": 36}, "ground_state": {"method": "r²SCAN", "program": "dft", "energy_above_hull_meV_per_atom": 50, "magnetic_order": "none"}, "notes_on_the_results": {"notes": ["The free electrons' plasma energy is 4.04 eV (5.0 along a, 2.2 along b and 4.3 along c). The plasmon is given for light polarised along a, where the crystal conducts best. That polarisation's ε₁ first rises through zero at 1.88 eV, but with an ε₂ of 17 that is too damped to count as a plasmon. The lowest zero that is sharp, or has little loss, is the plasmon at 12.00 eV.", "Up to 8 eV, the mean ε₂ of the transitions between bands has a local peak of 16 at 3.4 eV. For light polarised along a, the ε₂ of the transitions between bands is already over 1 at 0.3 eV, the lowest energy that is looked at, so no onset is given. A clear window, in which it stays under 1 just above the plasmon, is looked for only where the plasmon lies under 5 eV.", "At 633 nm, by axis, ε is 0.48 + 18i along a, −1.1 + 17i along b and −1.9 + 18i along c. Depending on the polarisation, it reflects 51% along a, 52% along b and 54% along c, a contrast of 3 points.", "The absorption of a small sphere of it in water has no strong, clear peak between 0.5 and 5 eV, but rises to 48 μm² per μm³ by 5 eV. The sphere's plasmon needs ε₁ near −3.5 and a small ε₂.", "From 3.48 eV to 4.52 eV, ε₁ is negative for one polarisation and positive for another, and that is the widest of several such stretches. But to count as hyperbolic it has to be larger in size than ε₂ in both, and no such range is 0.05 eV wide. Within that stretch it comes nearest at 4.32 eV, where ε is 1.3 + 13i along a, −1.7 + 12i along b and −2.7 + 14i along c."]}, "run_times": {"this_property": ["r²SCAN single point with independent-particle optics (8 atoms, 450 k-points, 225-point k-mesh for the optics, 176 bands, k·p interpolation between the k-points): 4.5 min on 4 vCPUs (Intel Xeon)."]}}